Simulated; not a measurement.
{"subject": "Diffusion of one Nb adatom on Co(0001)", "series": ["Adatoms on Co(0001), in which the adatom changes", "Nb adatoms on metals' close-packed faces, in which the substrate's metal changes"], "substrate": "The cell has Co₆₄ and one adatom, in 10.06 × 10.06 Å at 60°, and is 22.0 Å high. It was cut from the hcp crystal (a = 2.516 Å in RPBE, and r²SCAN+rVV10's c/a of 1.626), with close-packed rows along x, and its lowest 32 atoms are held. In RPBE the slab's moments of over 0.3 μB are all parallel. The clean slab was relaxed in each semilocal method, also from one random shake, which found nothing lower by over 0.02 eV. No other reconstruction was tried, whatever the real face does.", "method": {"RPBE": "Plane-wave PAW in the DFT code, with a cutoff of 420 eV (the middle of a smooth one), 3 × 3 k-points centred on Γ, Gaussian smearing of 0.15 eV extrapolated to zero, and a dipole correction. Spin is collinear, with a free moment. Each site and saddle is converged to 0.03 eV/Å on DFT's own forces, and each saddle's DFT curvature along its path is negative or nearly zero, unless a doubt says otherwise. Forces had an SCF tolerance of 1e-6 eV an atom, which is looser than the default. Each energy had the default, and the program's search for lower electronic states. In a magnetic slab that search keeps the order of the slab's moments.", "r²SCAN+rVV10": "Converged in the same way at its own lattice constant (-2.1%), with a cutoff of 510 eV. Its points began at RPBE's, and it had no search of its own for other sites or paths.", "search": "The learned potential PET-OMat-S v1.0.0, corrected to this case's 12 RPBE points, proposed the structures. From 6 unlike places it found 2 sites and traced 2 paths between sites, and 4 exchanges with one surface atom, of which DFT followed the lowest if it came within about 0.6 eV of the hops. Every energy here is DFT's, but which sites a saddle joins, and the stability of each point in other directions, rest on that corrected potential. An exchange that DFT didn't follow can still end far below the adatom's lowest site.", "left_out": "The energies have no zero-point or thermal part, and no spin–orbit coupling. The cell is neutral, and the surface has no defects but those named."}, "known_errors": ["Against 87 measured barriers on flat faces, mostly of metals, r²SCAN+rVV10's median error is 26% (0.08 eV), more often too high than too low, which misses our mark of 20%. Between cases that share an adatom or a substrate and differ by over 0.1 eV, it has the right order in 169 of 186 pairs, with a mean error of 47% of the mean difference. The measurements have errors too, and those of different laboratories sometimes differ severalfold. On the 67 that all three have, the median errors are 25% in r²SCAN+rVV10, 26% in PBEsol and 19% in RPBE.", "Against 26 measured adsorption energies of metal atoms, nearly all on metals, r²SCAN+rVV10's median error is 26% (0.53 eV; always guessing the measured median gives 15%), and it binds too strongly in 21. That misses our mark of 10%.", "A harder search from other starts, begun on another potential, was made for 24 random cases of this sort. It changed none of 31 barriers by over 0.03 eV, and 2 more had a value in only one of the searches. Rearranged structures are only met by chance, and it met one over 0.1 eV below the usual search's lowest in 1 of those cases. In one its lowest site was 1.6 eV (20%) higher.", "In 15 random cases on flat metals, two more layers with a finer k-mesh and more vacuum changed barriers by a mean of 0.01 eV (2% of their mean size) and at most 0.03 eV, and adsorption energies by a mean of 0.04 eV (1% or less of their mean size) and at most 0.14 eV. In 1 case the larger cell gave no barrier. In one more the two cells' lowest sites were unlike structures, 2.8 eV apart.", "In 11 random cases on flat metals, a wider cell changed barriers by a mean of 0.01 eV (3% of their mean size) and at most 0.07 eV, and adsorption energies by a mean of 0.04 eV (1% of their mean size) and at most 0.11 eV. In one more the two cells' lowest sites were unlike structures, 1.1 eV apart."], "meanings": "An adsorption energy is from the clean slab and the free atom, and is negative where the atom binds. A barrier for hopping is the highest saddle on the lowest route that was found from the adatom's lowest site to a copy of it, less that site's energy. A structure counts as rearranged, and not as a site, if an atom of the slab has left its place, or if the adatom lies over 2 Å below where it would touch the slab from above (by covalent radii).", "energies_eV": {"barrier for hopping, in the easiest direction": {"RPBE": 0.267, "r²SCAN+rVV10": 0.199}, "adsorption energy": {"RPBE": -5.243, "r²SCAN+rVV10": -5.508}}, "rates_per_second": {"about": "At 25, 100, 250 and 400 °C, for crossing one copy of that saddle from the site that its barrier counts from, by transition-state theory with no tunnelling or recrossing. Every method takes RPBE's prefactors, which treat the adatom alone, on a held slab, as a quantum harmonic oscillator. The prefactors haven't been checked against measurements, and an error of 0.1 eV in a barrier changes a rate 49-fold at 25 °C and 5.6-fold at 400 °C.", "hopping, in the easiest direction": {"prefactor": "2.6e12, 2.6e12, 2.6e12, 2.6e12 (from vibrations of 2.7, 2.7 and 6.4 THz at the site, and 2.9 and 6.2 THz across the saddle)", "RPBE": "8.1e7, 6.5e8, 7.0e9, 2.6e10", "r²SCAN+rVV10": "1.1e9, 5.4e9, 3.2e10, 8.5e10"}}, "routes_in_RPBE": {"barrier for hopping, in the easiest direction": "Routes of this height span the whole plane. On the corrected potential one of them has 2 moves, of 1.5 and 1.5 Å, and advances by (2.5, 0.0) Å."}, "sites_and_saddles_in_RPBE": {"lowest site": {"place": "an hcp hollow (above an atom of the second layer)", "nearest_neighbours_A": "3 Co at 2.27", "height_over_the_clean_slab's_outermost_atom_A": 1.7, "most_displaced_atom_of_the_slab": "Co, by 0.08 Å", "adatom's_Bader_charge_e": 0.7, "adatom's_Hirshfeld_moment_muB_along_the_top_layer's": -0.96, "change_in_the_work_function_eV": -0.94, "atoms_around_the_adatom_A": "Nb 0.00 0.00 0.00; Co 0.00 1.53 -1.68; Co 1.32 -0.76 -1.68; Co -1.32 -0.76 -1.68; Co 2.50 1.44 -1.67; Co 0.00 -2.88 -1.67; Co -2.50 1.44 -1.67; Co 0.00 0.00 -3.67"}, "saddle of the hop": {"energy_over_the_lowest_site_eV": 0.267, "place": "0.4 Å from an fcc hollow (above no atom of the second layer)", "nearest_neighbours_A": "1 Co at 2.23, 1 Co at 2.24, 1 Co at 2.46", "height_over_the_clean_slab's_outermost_atom_A": 1.75, "most_displaced_atom_of_the_slab": "Co, by 0.09 Å", "adatom's_Bader_charge_e": 0.68, "adatom's_Hirshfeld_moment_muB_along_the_top_layer's": -1.08, "change_in_the_work_function_eV": -0.96, "adatom's_rough_share_of_the_motion_along_the_path": 0.88, "atoms_around_the_adatom_A": "Nb 0.00 0.00 0.00; Co 0.99 0.98 -1.75; Co -0.36 -1.35 -1.75; Co -1.57 0.90 -1.66; Co 2.17 -1.26 -1.69; Co -0.32 3.08 -1.72; Co -2.83 -1.27 -1.72; Co 0.95 -0.55 -3.72; Co 3.46 0.90 -1.74; Co 0.94 -3.45 -1.74; Co -0.32 1.63 -3.72; Co -1.58 -0.55 -3.72; Co 2.20 3.09 -1.75; Co -1.57 -3.45 -1.75"}, "other site 1": {"energy_over_the_lowest_site_eV": 0.254, "place": "an fcc hollow (above no atom of the second layer)", "nearest_neighbours_A": "3 Co at 2.29", "height_over_the_clean_slab's_outermost_atom_A": 1.76, "most_displaced_atom_of_the_slab": "Co, by 0.06 Å", "adatom's_Bader_charge_e": 0.69, "adatom's_Hirshfeld_moment_muB_along_the_top_layer's": -1.07, "change_in_the_work_function_eV": -0.97, "atoms_around_the_adatom_A": "Nb 0.00 0.00 0.00; Co 0.00 -1.50 -1.72; Co 1.30 0.76 -1.72; Co -1.30 0.76 -1.72; Co -2.50 -1.44 -1.72; Co 2.50 -1.44 -1.72; Co 0.00 2.90 -1.72; Co 1.26 -0.72 -3.73; Co -1.26 -0.72 -3.73; Co 0.00 1.46 -3.73"}}, "clean_surface": {"work_function_eV": {"RPBE": 4.75, "r²SCAN+rVV10": 5.11}, "top_layer's_d_band_centre_from_the_Fermi_level_eV": {"RPBE": {"Co": -1.36}}, "largest_Hirshfeld_moment_of_an_atom_muB": {"RPBE": 1.77, "r²SCAN+rVV10": 1.87}}, "free_atom": {"moment_muB": {"RPBE": 5.0, "r²SCAN+rVV10": 5.0}}, "run_times": ["r²SCAN+rVV10 relaxation of a bulk metal in the DFT code (2 atoms): 14 s on 8 vCPUs (AMD EPYC).", "r²SCAN+rVV10 relaxation of a clean slab (64 atoms): 1,000 s on 16 vCPUs (AMD EPYC).", "RPBE relaxation of a bulk metal in the DFT code (2 atoms): 13 s on 8 vCPUs (AMD EPYC).", "RPBE relaxation of a clean slab, 2 runs (64 atoms): 28 to 134 s each on 16 vCPUs (AMD EPYC).", "search for sites and paths on the learned potential PET-OMat-S v1.0.0 (65 atoms): 183 s on 8 vCPUs (Intel Xeon).", "RPBE single points that steer the search in the DFT code, 2 runs (65 atoms): 173 to 764 s each on 16 vCPUs (AMD EPYC, Intel Xeon).", "search for sites and paths on the learned potential PET-OMat-S v1.0.0, corrected to the DFT points so far, 2 runs (65 atoms): 98 to 151 s each on 8 vCPUs (AMD EPYC, Intel Xeon).", "RPBE points that settle a minimum, and its search for lower states, in the DFT code, 2 runs (65 atoms): 307 to 374 s each on 16 vCPUs (Intel Xeon).", "RPBE points that settle a saddle, and its search for lower states, in the DFT code (65 atoms): 1,117 s on 16 vCPUs (Intel Xeon).", "RPBE single point of a clean slab, with the search for lower states, in the DFT code (64 atoms): 142 s on 16 vCPUs (AMD EPYC).", "RPBE states of a free atom in the DFT code (1 atoms): 17 s on 8 vCPUs (AMD EPYC).", "RPBE single points for the adatom's vibrations in the DFT code, 2 runs (65 atoms): 272 to 381 s each on 16 vCPUs (AMD EPYC).", "r²SCAN+rVV10 single point of a clean slab, with the search for lower states, in the DFT code (64 atoms): 250 s on 16 vCPUs (AMD EPYC).", "r²SCAN+rVV10 states of a free atom in the DFT code (1 atoms): 89 s on 8 vCPUs (AMD EPYC).", "r²SCAN+rVV10 points that settle a minimum, and its search for lower states, in the DFT code, 2 runs (65 atoms): 1,001 to 1,167 s each on 16 vCPUs (Intel Xeon, Intel Xeon 6975P-C).", "r²SCAN+rVV10 points that settle a saddle, and its search for lower states, in the DFT code (65 atoms): 650 s on 16 vCPUs (AMD EPYC)."]}